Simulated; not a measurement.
{"material": "amorphous SiO₂/largely crystalline HfO₂ with an oxide layer of 75% Ca and 25% Na", "family": "dipole layers between amorphous silica and largely crystalline hafnia", "design": {"dopant": "Ca", "codopant": "Na", "share": 25}, "added_cations_1e14_per_cm2": {"Ca": 5.44, "Na": 1.81}, "method": "Learned potentials made this structure. NEP89 quenched the two films, and PET-MAD relaxed them, and then, with every mass set to 25 u, melted the middle of the stack at 5000 K, held it at 3200 K for 4.5 ps, cooled it to 1400 K in 9 ps and then to 100 K, and relaxed it. r²SCAN at 500 eV (PAW, Γ point, dipole correction) then relaxed it for up to 12 steps, towards 0.12 eV/Å. Atoms tagged 0 stayed where the potentials put them, and those tagged 2 moved as one body. The undoped stacks' and crystalline oxides' values were calculated beforehand in the DFT code, with the same PAW files. A threshold shift is the vacuum step of a blank, which is the same stack with a layer of HfO₂, less this stack's.", "check_against_measurements": "This method missed its check: for six elements, differences between mean shifts were 0.32 V off, where 0.25 was allowed and predicting no change gives 0.44. That supports a large change's direction, and not its size. The other quantities are unchecked. No measured shift was compared for Ca. No measured shift was compared for Na.", "limits": "There is no silicon channel, gate metal or fixed charge, and the layer was put at the interface by hand. The potentials have no explicit long-range electrostatics. PET-MAD's energies favour large dipoles more than r²SCAN's do, so it probably exaggerates differences between layers. The slab's free faces can set its gap. The melt's height is fixed by an assumed volume for each oxide, which the added thickness mostly repeats.", "note": "This is one small glass. Its step scatters from glass to glass by 0.6 to 1.2 V, depending on the layer, so only the mean of many is a prediction. A state's shares are as the DFT code divides it among the atoms, and another division would give other shares.", "zero_of_the_shifts": "The blank only adds HfO₂ to HfO₂, which should shift nothing, yet its vacuum step lies 0.26 ± 0.05 V from that of the stack with no layer, for an unknown cause. So the zero of these shifts is unsure by about that much, and those from the blank were mostly more negative than the measured ones.", "threshold_shift_of_all_cells_V": {"mean": -1.138, "standard_error": 0.086, "cells": 128, "mean_from_the_stack_with_no_layer": -0.874}, "r2SCAN": {"vacuum_step_hafnia_less_silica_eV": -0.523, "slab_gap_eV": 4.016, "highest_filled_state_shares": {"Si": 0.0, "O": 0.95, "Hf": 0.03, "Na": 0.0, "Ca": 0.02}, "lowest_empty_state_shares": {"Si": 0.05, "O": 0.57, "Hf": 0.3, "Na": 0.02, "Ca": 0.06}, "threshold_shift_V": -1.498, "largest_force_left_eV_per_angstrom": 0.466, "dopants": {"Ca": {"effective_coordination_number": 5.11, "oxygen_bond_angstrom": 2.385, "share_of_its_oxygens_on_Si": 0.57, "share_of_its_oxygens_on_Hf": 0.7}, "Na": {"effective_coordination_number": 4.78, "oxygen_bond_angstrom": 2.444, "share_of_its_oxygens_on_Si": 1.0, "share_of_its_oxygens_on_Hf": 0.3}}, "Si_O_Si_bridges": 39, "oxygens_on_one_Si": 18, "O_O_bonds": 0}, "structure_from_the_learned_potentials": {"cell_angstrom": [10.5, 10.5, 29.0], "elements": "Si O O Si O O Si O O O O O O O O O O O Si Si O Si O O O O Si Si O O Si O O Si Si O Si O Si Si O O O O Si Si O O O O O O O Si Si O O O Si Si Si O O Si O O O Si O O O Si O Hf Hf O Hf O O O Hf O O Hf O O O O O O Hf Hf Hf O O O O Hf O Hf Hf O O Hf Hf O O Hf O Hf Hf O Hf O Hf O Hf O O O O O Hf O O Hf O O O Hf O O O O O O O O O O O Hf O Hf O Na Ca O O Ca Ca Ca Na O O Ca O O Ca", "tags": "110110010111001001101111011001000100010100000111100100100011011010001010111222122112212221121211222211121221122221121111221122121121211221221112111111111111111", "positions_angstrom": [[4.291, 9.43, 13.791], [3.086, 6.479, 10.141], [6.627, 9.704, 5.627], [8.814, 9.15, 15.412], [8.397, 6.368, 12.295], [6.718, 4.893, 7.821], [4.509, 2.993, 8.534], [5.895, 2.906, 9.413], [7.6, 8.615, 7.919], [10.288, 9.775, 15.184], [5.898, 5.538, 11.926], [6.581, 2.198, 14.766], [5.556, 5.339, 5.484], [1.045, 4.351, 6.145], [3.889, 9.83, 10.099], [8.348, 3.036, 8.484], [1.243, 9.675, 5.758], [7.719, 4.607, 10.358], [1.58, 6.166, 10.918], [0.204, 8.68, 6.535], [3.436, 8.926, 12.374], [6.859, 0.803, 14.03], [2.876, 0.764, 12.163], [0.616, 7.307, 10.331], [4.457, 6.346, 7.604], [5.025, 8.033, 14.124], [2.783, 9.939, 11.275], [7.862, 9.688, 6.704], [9.864, 2.401, 6.448], [0.806, 4.821, 10.481], [4.021, 10.445, 8.644], [7.293, 3.114, 6.036], [2.915, 6.08, 5.511], [0.732, 3.269, 10.073], [3.371, 5.82, 8.666], [4.822, 3.277, 6.955], [7.117, 3.914, 9.065], [6.728, 9.7, 10.319], [1.555, 5.878, 6.4], [7.28, 5.937, 11.214], [3.652, 4.265, 9.084], [3.831, 10.454, 5.523], [1.917, 5.953, 7.982], [3.85, 1.557, 8.733], [6.113, 4.17, 6.482], [2.406, 2.293, 12.245], [7.217, 7.136, 10.101], [8.639, 7.78, 14.532], [7.648, 10.188, 14.919], [1.891, 1.73, 6.376], [5.171, 9.845, 7.662], [2.018, 2.551, 10.697], [8.015, 0.734, 7.193], [0.844, 2.901, 6.881], [10.052, 4.738, 16.744], [9.223, 9.119, 6.026], [2.683, 10.059, 7.808], [0.941, 3.118, 8.494], [0.242, 8.76, 9.766], [7.612, 8.646, 9.577], [2.395, 0.167, 6.322], [2.0, 6.133, 12.456], [0.049, 4.915, 15.221], [8.362, 2.306, 7.014], [1.29, 9.728, 10.624], [4.749, 7.971, 5.605], [0.517, 7.113, 6.143], [4.431, 6.442, 5.989], [9.181, 9.0, 10.131], [0.293, 8.938, 8.142], [9.911, 2.568, 10.744], [5.069, 9.499, 6.063], [0.374, 5.651, 17.838], [9.354, 7.297, 17.988], [9.581, 2.3, 12.661], [3.735, 9.185, 21.696], [4.852, 7.437, 21.985], [6.217, 0.434, 23.458], [9.99, 7.658, 19.854], [3.733, 5.69, 21.697], [4.85, 0.436, 21.983], [7.618, 7.059, 18.929], [7.71, 1.1, 18.891], [7.516, 9.179, 23.086], [3.735, 2.188, 21.695], [4.854, 2.269, 17.735], [8.985, 5.683, 21.697], [6.261, 2.18, 21.499], [8.66, 0.43, 23.508], [2.6, 8.061, 16.598], [8.695, 5.746, 14.184], [2.267, 9.184, 23.09], [1.596, 5.323, 19.439], [3.411, 3.938, 23.509], [8.694, 5.672, 16.689], [3.185, 5.778, 18.203], [8.66, 3.928, 23.507], [4.849, 3.939, 21.983], [8.664, 7.432, 23.514], [7.512, 2.179, 23.084], [3.561, 7.884, 18.317], [2.134, 0.873, 16.999], [0.265, 8.782, 17.605], [2.264, 2.186, 23.085], [4.016, 4.184, 17.388], [0.968, 3.936, 23.459], [8.986, 9.179, 21.696], [0.862, 9.209, 19.451], [8.269, 8.651, 16.882], [10.104, 7.431, 21.988], [10.1, 3.931, 21.984], [1.015, 9.175, 21.506], [7.515, 5.68, 23.086], [10.339, 0.552, 19.734], [6.284, 5.686, 19.39], [3.416, 7.438, 23.516], [9.344, 2.385, 19.086], [7.638, 3.677, 19.071], [4.866, 0.655, 19.796], [5.253, 8.531, 17.536], [6.263, 9.178, 21.502], [6.223, 7.432, 23.459], [3.178, 1.339, 18.569], [2.499, 3.298, 18.673], [6.218, 3.934, 23.457], [2.264, 5.687, 23.089], [5.782, 5.184, 17.468], [1.011, 2.18, 21.501], [5.072, 3.984, 19.868], [1.657, 9.68, 16.061], [6.262, 5.682, 21.501], [3.46, 3.323, 12.817], [1.012, 5.68, 21.503], [10.395, 3.929, 19.877], [5.481, 0.064, 13.493], [3.41, 0.438, 23.508], [8.984, 2.179, 21.693], [1.962, 7.334, 19.618], [0.973, 7.431, 23.464], [0.969, 0.436, 23.459], [2.729, 9.79, 18.966], [6.142, 2.231, 19.411], [5.008, 7.204, 19.841], [10.1, 0.43, 21.984], [1.033, 2.42, 13.172], [7.832, 8.805, 12.435], [7.255, 3.672, 16.472], [3.774, 4.332, 15.488], [9.672, 3.215, 17.204], [6.652, 9.249, 19.089], [2.002, 4.53, 14.146], [6.202, 7.301, 15.957], [7.348, 1.216, 10.404], [7.945, 1.073, 12.772], [6.925, 5.282, 14.782], [4.204, 6.836, 12.267], [3.104, 9.981, 14.71], [8.897, 3.877, 13.36], [5.435, 3.891, 13.696]]}, "structure_after_r2SCAN": {"cell_angstrom": [10.5, 10.5, 29.0], "elements": "Si O O Si O O Si O O O O O O O O O O O Si Si O Si O O O O Si Si O O Si O O Si Si O Si O Si Si O O O O Si Si O O O O O O O Si Si O O O Si Si Si O O Si O O O Si O O O Si O Hf Hf O Hf O O O Hf O O Hf O O O O O O Hf Hf Hf O O O O Hf O Hf Hf O O Hf Hf O O Hf O Hf Hf O Hf O Hf O Hf O O O O O Hf O O Hf O O O Hf O O O O O O O O O O O Hf O Hf O Na Ca O O Ca Ca Ca Na O O Ca O O Ca", "tags": "110110010111001001101111011001000100010100000111100100100011011010001010111222122112212221121211222211121221122221121111221122121121211221221112111111111111111", "positions_angstrom": [[4.325, 9.605, 13.698], [3.07, 6.49, 10.138], [6.627, 9.704, 5.627], [8.826, 9.468, 15.195], [8.283, 6.508, 12.249], [6.718, 4.893, 7.821], [4.509, 2.993, 8.534], [5.902, 2.898, 9.391], [7.6, 8.615, 7.919], [10.354, 9.948, 14.981], [5.804, 5.645, 11.916], [6.478, 2.431, 14.754], [5.556, 5.339, 5.484], [1.045, 4.351, 6.145], [3.864, 9.811, 10.08], [8.348, 3.036, 8.484], [1.243, 9.675, 5.758], [7.647, 4.644, 10.372], [1.547, 6.212, 10.9], [0.204, 8.68, 6.535], [3.415, 9.03, 12.35], [6.793, 1.131, 13.88], [2.895, 0.892, 12.04], [0.637, 7.422, 10.391], [4.457, 6.346, 7.604], [5.147, 8.255, 14.031], [2.755, 10.026, 11.235], [7.862, 9.688, 6.704], [9.864, 2.401, 6.448], [0.712, 4.958, 10.344], [4.021, 10.445, 8.644], [7.293, 3.114, 6.036], [2.915, 6.08, 5.511], [0.744, 3.384, 10.062], [3.371, 5.82, 8.666], [4.822, 3.277, 6.955], [7.117, 3.914, 9.065], [6.702, 9.744, 10.315], [1.555, 5.878, 6.4], [7.191, 6.006, 11.184], [3.652, 4.265, 9.084], [3.831, 10.454, 5.523], [1.917, 5.953, 7.982], [3.85, 1.557, 8.733], [6.113, 4.17, 6.482], [2.37, 2.38, 12.317], [7.14, 7.172, 10.042], [8.495, 8.06, 14.432], [7.742, 10.536, 14.618], [1.891, 1.73, 6.376], [5.171, 9.845, 7.662], [2.042, 2.833, 10.803], [8.015, 0.734, 7.193], [0.844, 2.901, 6.881], [9.93, 5.442, 16.818], [9.223, 9.119, 6.026], [2.683, 10.059, 7.808], [0.941, 3.118, 8.494], [0.222, 8.831, 9.77], [7.59, 8.682, 9.58], [2.395, 0.167, 6.322], [1.944, 6.113, 12.442], [-0.045, 5.458, 15.293], [8.362, 2.306, 7.014], [1.26, 9.848, 10.582], [4.749, 7.971, 5.605], [0.517, 7.113, 6.143], [4.431, 6.442, 5.989], [9.157, 9.064, 10.085], [0.293, 8.938, 8.142], [9.932, 2.666, 10.713], [5.069, 9.499, 6.063], [0.295, 6.446, 17.797], [9.328, 8.02, 17.995], [9.542, 2.538, 12.624], [3.747, 9.95, 21.773], [4.864, 8.202, 22.062], [6.229, 1.199, 23.534], [10.161, 8.237, 19.888], [3.745, 6.455, 21.773], [4.862, 1.201, 22.059], [7.638, 7.837, 18.997], [7.791, 1.982, 18.903], [7.528, 9.944, 23.162], [3.747, 2.953, 21.771], [5.258, 3.021, 17.618], [8.997, 6.448, 21.773], [6.273, 2.945, 21.575], [8.672, 1.195, 23.584], [2.556, 8.404, 16.706], [8.672, 6.022, 14.138], [2.279, 9.949, 23.166], [1.329, 6.42, 19.549], [3.423, 4.703, 23.585], [8.576, 6.351, 16.774], [3.024, 6.263, 18.491], [8.672, 4.693, 23.583], [4.861, 4.704, 22.059], [8.676, 8.197, 23.59], [7.524, 2.944, 23.16], [3.634, 8.462, 18.368], [2.347, 1.19, 16.608], [0.253, 9.531, 17.678], [2.276, 2.951, 23.161], [3.99, 4.773, 17.54], [0.98, 4.701, 23.535], [8.998, 9.944, 21.773], [0.937, 9.987, 19.493], [8.292, 9.188, 16.716], [10.116, 8.196, 22.065], [10.112, 4.696, 22.06], [1.027, 9.94, 21.582], [7.527, 6.445, 23.162], [10.342, 1.282, 19.826], [6.412, 6.314, 19.451], [3.428, 8.203, 23.592], [9.424, 3.126, 19.249], [7.653, 4.524, 19.308], [5.0, 1.332, 19.776], [5.219, 9.302, 17.501], [6.275, 9.943, 21.578], [6.235, 8.197, 23.536], [3.585, 1.647, 18.062], [2.749, 3.34, 18.336], [6.23, 4.699, 23.534], [2.276, 6.452, 23.165], [5.726, 5.947, 17.556], [1.023, 2.945, 21.577], [5.057, 4.708, 19.899], [1.675, 9.975, 15.959], [6.274, 6.446, 21.577], [3.371, 3.364, 13.05], [1.024, 6.445, 21.58], [10.429, 4.76, 19.944], [5.467, 0.275, 13.364], [3.422, 1.202, 23.584], [8.996, 2.944, 21.77], [2.103, 8.246, 19.773], [0.985, 8.196, 23.54], [0.981, 1.201, 23.535], [2.812, 10.419, 18.882], [6.177, 2.987, 19.503], [5.064, 7.935, 19.87], [10.112, 1.195, 22.06], [0.965, 2.376, 13.181], [7.177, 8.873, 12.574], [7.163, 3.98, 16.576], [3.69, 4.821, 15.62], [9.635, 3.924, 17.351], [6.516, 9.895, 19.235], [1.848, 4.611, 14.283], [6.302, 7.768, 16.08], [7.539, 1.204, 10.314], [7.765, 1.561, 12.601], [6.993, 5.401, 14.806], [4.097, 6.91, 12.324], [3.14, 10.112, 14.617], [9.208, 4.207, 13.316], [5.314, 4.142, 13.837]]}, "run_times": ["melt and quench of 2 cells with the learned potential PET-MAD, 64 runs (159 atoms): 2,047 to 5,089 s each on 4 vCPUs (AMD EPYC, Intel Xeon).", "r²SCAN relaxation, 128 runs (159 atoms): 94 to 1,174 s each on 16 vCPUs (AMD EPYC, Intel Xeon).", "HSE06 single point, 4 runs (159 atoms): 416 to 817 s each on 16 vCPUs (AMD EPYC, Intel Xeon)."]}